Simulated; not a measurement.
{"formula": "NbCo3", "space_group": "P6_3mc", "property": "relaxed structure and ground state", "method": {"name": "vdW-DF-cx", "program": "VASP 6.6.1", "in_general": "The crystal is relaxed with density functional theory in VASP, a plane-wave PAW code, using vdW-DF-cx, a nonlocal van der Waals functional, with spin. DFT starts from a learned potential's guess (PET-MAD or PET-OMat) where that lies near the starting structure, and from the starting structure too where the guess goes far. A few collinear magnetic orders are tried wherever a moment survives, and the relaxation keeps the starting symmetry unless such an order lowers it. All this is at 0 K, for perfectly ordered crystals, without zero-point energy, spin–orbit coupling or a Hubbard U. VASP gives the energies, forces and stresses, and our own optimiser moves the atoms and the cell, with the stress corrected for the finite cutoff.", "caveats": ["This functional's exchange is a GGA's, which makes a magnetic insulator's gap far too narrow, or closes it. In our test rev-vdW-DF2 gave NiCl₂ 1.0 eV, where HSE06 gave 4.2.", "The real crystal is a Laves phase of the MgNi₂ type, with Co on a quarter of the Nb sites. This is an ordered model of it."]}, "notes": ["This functional's exchange is a GGA's, which makes a magnetic insulator's gap far too narrow, or closes it. In our test rev-vdW-DF2 gave NiCl₂ 1.0 eV, where HSE06 gave 4.2."], "values": {"volume_Å3_per_atom": 11.92, "density_g_per_cm3": 9.4, "formation_energy_eV_per_atom": -0.121, "band_gap_eV": 0.0, "magnetic_order": "ferromagnetic", "net_spin_moment_μB_per_formula_unit": 1.87, "largest_atomic_spin_moment_μB": 1.36}, "structure": {"cell": {"a": 4.655, "c": 15.241}, "sites": [["Nb", "2a", 0, 0, 0], ["Nb", "2a", 0, 0, 0.1888], ["Nb", "2b", "1/3", "2/3", 0.271], ["Co", "2b", "1/3", "2/3", 0.4507], ["Co", "2b", "1/3", "2/3", 0.7247], ["Co", "2b", "1/3", "2/3", 0.9729], ["Co", "6c", 0.1649, 0.8351, 0.8506], ["Co", "6c", 0.4998, 0.5002, 0.5992]], "relaxed_in": "vdW-DF-cx", "starting_structure": "a calculated one from the Materials Project", "before_relaxation": {"space_group": "P6_3mc", "cell": {"a": 4.72, "c": 15.472}, "sites": [["Nb", "2a", 0, 0, 0], ["Nb", "2a", 0, 0, 0.19], ["Nb", "2b", "1/3", "2/3", 0.2693], ["Co", "2b", "1/3", "2/3", 0.4484], ["Co", "2b", "1/3", "2/3", 0.7239], ["Co", "2b", "1/3", "2/3", 0.9725], ["Co", "6c", 0.1648, 0.8352, 0.8505], ["Co", "6c", 0.4997, 0.5003, 0.5988]]}}, "notes_on_the_results": {"notes": ["Relaxed NbCo₃: space group P6_3mc, 24 atoms in the primitive cell, 11.92 Å³ per atom, 9.40 g/cm³", "Neighbours: Nb1 has 15 Co at 2.64 to 2.79 Å and 1 Nb at 2.88 Å. Nb2 has 12 Co (6 at 2.70, 3 at 2.74 and 3 at 2.80 Å) and 4 Nb (1 at 2.88 and 3 at 2.97 Å). Nb3 has 13 Co at 2.62 to 2.94 Å and 3 Nb at 2.97 Å. Co1 has 12 Co (3 at 2.63, 3 at 2.71 and 6 at 2.78 Å) and 4 Nb (1 at 2.74 and 3 at 2.79 Å). Co2 has 6 Co (3 at 2.34 and 3 at 2.35 Å) and 6 Nb (3 at 2.74 and 3 at 2.78 Å) [icosahedron]. Co3 has 9 Co (3 at 2.31, 3 at 2.35 and 3 at 2.71 Å) and 3 Nb at 2.72 Å [icosahedron]. Co4 has 8 Co (6 at 2.30 to 2.35 and 2 at 2.78 Å) and 4 Nb (2 at 2.62, 1 at 2.64 and 1 at 2.80 Å) [icosahedron]. Co5 has 7 Co (6 at 2.32 to 2.35 and 1 at 2.63 Å) and 5 Nb (2 at 2.70, 2 at 2.78 and 1 at 2.94 Å) [icosahedron].", "Formation energy: −0.121 eV per atom, from bcc Nb (space group Im-3m) and ferromagnetic hcp Co (space group P6_3/mmc).", "Magnetism: undecided, since the lowest states are too close to rank with confidence. One has opposed spins and no net moment, and the results here are for another, which is ferromagnetic, with a net moment of 1.87 μB per formula unit (μ₀M = 0.457 T). The moments within atomic spheres, whose radii are about 0.4 of each atom's shortest bond and so grow with it, are Nb1 −0.17, Nb2 −0.15, Nb3 −0.19, Co1 1.36, Co2 0.62, Co3 0.89, Co4 0.60, Co5 0.64 μB.", "This is the lowest state found from 38 collinear starts. On the structure relaxed from parallel spins, rougher runs with fewer k-points give the states these energies in meV per Co, by the share of pairs that are opposed: parallel, 0; none of Co5–Co5 at 2.33 Å, half of Co2–Co5 at 2.34 Å, none of Co1–Co5 at 2.63 Å and none of Co2–Co3 at 3.78 Å, +1.4; none of Co5–Co5 at 2.33 Å, all of Co2–Co5 at 2.34 Å, none of Co1–Co5 at 2.63 Å and none of Co2–Co3 at 3.78 Å, +3.5. With each relaxed and with the full k-points, the best other state lies 1.2 meV per Co higher. The list leaves out further states, from +11.8 up.", "Band gap (vdW-DF-cx): none, so it is a metal. The density of states at the Fermi level, averaged over about 0.1 eV, is 1.41 per eV per atom. Its spin polarisation is 48%, in favour of the minority spin."]}, "run_times": {"this_calculation": ["The learned potential PET-OMat, first guess at the structure, which DFT may not use (24 atoms): 7 s on 4 vCPUs (Intel Xeon).", "VASP, vdW-DF-cx single point, 48 runs: from 5.2 min (24 atoms, 147 k-points, light settings) to 3.6 h (48 atoms, 72 k-points, spin-polarised, light settings) on 32 vCPUs, summing to 33 h.", "The learned potential PET-OMat, finite-difference Hessian to precondition DFT's relaxation, 4 runs: from 8 s to 20 s (both of those: 24 atoms) on 4 vCPUs, summing to 55 s.", "VASP, vdW-DF-cx relaxation, 4 runs (spin-polarised): from 62 min (24 atoms, 324 k-points, 3 steps) to 2.8 h (48 atoms, 49 k-points, 3 steps) on 32 vCPUs, summing to 8.4 h.", "VASP, vdW-DF-cx single point with band energies, 2 runs (24 atoms, 324 k-points, bands at 63 k-points, spin-polarised): 57 to 90 min each on 32 vCPUs (AMD EPYC).", "Together these used 1411 vCPU-hours."]}}